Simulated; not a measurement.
{"formula": "KMo3O9", "space_group": "C2/m", "property": "the gap in a hybrid made for molecules, with unscreened exchange at long range", "method": {"name": "a long-range corrected hybrid, starting from the crystal as relaxed in r²SCAN+U (U = 2.7 eV on Mo)", "program": "dft", "settings": {"hybrid": "LC-wPBE"}, "run_in": "LC-ωPBE", "as_run": ["The DFT code calculated the crystal as relaxed in r²SCAN+U, with no atom moved and in its magnetic order, in LC-ωPBE, which has no exact exchange at short range and 100% at long range, on PBE."], "in_general": "CAM-B3LYP (Yanai et al., 2004) and LC-ωPBE (Vydrov and Scuseria, 2006) lack a crystal's screening. Spin–orbit coupling and zero-point motion are left out. Allowing for those, in our tests CAM-B3LYP's gaps were 1 to 3 eV too wide in semiconductors and main-group oxides, and LC-ωPBE's 4 to 5, reaching 5 and 7 with partly filled d shells. CAM-B3LYP was within about 1 eV in alkali halides and alkaline-earth fluorides. The DFT code gives the levels and the moments. Our own scripts find the band edges, taking levels between the k-mesh's points from a like hybrid of shorter range."}, "notes": ["The DFT code calculated the crystal as relaxed in r²SCAN+U, with no atom moved and in its magnetic order, in LC-ωPBE, which has no exact exchange at short range and 100% at long range, on PBE."], "structure": {"cell": {"a": 14.634, "b": 7.666, "c": 6.409, "beta": 92.4}, "sites": [["K", "4i", 0.1909, 0, 0.8391], ["Mo", "4i", 0.3768, 0, 0.3616], ["Mo", "8j", 0.0604, 0.2399, 0.2665], ["O", "4g", 0, 0.2442, 0], ["O", "4i", 0.0374, 0, 0.2942], ["O", "4i", 0.2763, 0, 0.4856], ["O", "4i", 0.3481, 0, 0.102], ["O", "4i", 0.4609, 0, 0.6943], ["O", "8j", 0.0826, 0.2634, 0.5861], ["O", "8j", 0.1702, 0.2348, 0.1993]], "relaxed_in": "r²SCAN+U (U = 2.7 eV on Mo)", "starting_structure": "a measured one from the Crystallography Open Database"}, "values": {"band_gap_by_LC-ωPBE_in_eV": 5.4}, "notes_on_the_results": {"notes": ["Band gap (LC-ωPBE): 5.40 eV, indirect, from the zone-boundary point k = (0.5, 0.5, 0) to the zone-boundary point k = (0.5, 0.5, −0.5). The least direct gap is 5.43 eV, at the zone-boundary point k = (0.5, 0.5, 0). r²SCAN+U's own gap is 0.84 eV, and its least direct gap is 0.86 eV. Here k is in the reciprocal axes of the conventional cell.", "Moments in LC-ωPBE: Mo2 0.21 (0.18 before), O2 0.18 (0.08 before) μB, with a net moment of 0.00 μB per formula unit."]}, "run_times": {"this_calculation": ["LC-ωPBE single point (26 atoms, 30 k-points, spin-polarised): 9.2 min on 16 vCPUs (AMD EPYC).", "The DFT code, double-range-separated hybrid single point with band energies (26 atoms, 30 k-points, bands at 5 k-points, spin-polarised): 17 min on 16 vCPUs (Intel Xeon).", "Together these used 6.9 vCPU-hours."]}}